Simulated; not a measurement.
{"series": "Exchange of hydroxide, oxide or water for L, with a charge of 0, to give V(V) with 1 × L, at a net charge of 0", "what_changes": "the ligand L", "about": "These values are gathered from the members' own records, and the series may have further members that aren't given here. A pair of members is compared in the methods that have both. The methods disagree on it if two put it in opposite orders, each by more than any stated margin, and it's otherwise too close to tell if one is within that margin. Signs are counted likewise. A percentage is null where the mean size is within the margin. Agreement between methods doesn't show that they're right.", "quantities": [{"quantity": "log₁₀ K of exchange, with 12 outer waters", "methods_and_checks": ["Single points in def2-TZVPD and SMD water, with any CCSD(T) in a local approximation (DLPNO) and near its basis limit, on B3LYP-D4's structures and vibrations of the lowest forms that a learned potential proposed, at 25 °C. Any CCSD(T) has ωB97M-V's outer waters. All methods share their arrangements, which scatter by about 6 kJ/mol a solute, so small differences between members may be chance. We found too few measured constants of this sort to check it. As a rough guide, this is the check of our binding constants. Against 553 binding constants that were measured, or follow from measured constants, ωB97M-V's values with 12 outer waters were 2.5 powers of ten off on average (50% of their mean size), with a mean error of +1.8.", {"for": ["L-tartrate, as C₄H₆O₆", "acetate, as C₂H₄O₂", "catecholate, as C₆H₆O₂", "fluoride, as HF", "glycinate, as C₂H₅NO₂", "malonate, as C₃H₄O₄", "oxalate, as C₂H₂O₄", "phosphate, as H₃PO₄", "silicate, as H₄SiO₄"], "about": "The local approximation can err more for a metal's oxo ions than for other species. On seven such reactions it was within 0.04 eV of canonical CCSD(T) for four, and off by 1.0, 2.2 and 2.3 powers of ten for the rest, the last being for HMnO₄'s pKa with no outer waters, which it puts at −2.0 against the canonical −4.3 (about 50% off)."}], "members": [{"member": "L-tartrate, as C₄H₆O₆", "note": "[VO(OH)₃] + C₄H₆O₆ ⇌ [VO(C₄H₄O₆)(OH)(H₂O)₂]. Its record lists a doubt.", "ωB97M-V": 3.0, "PBE0-D3(BJ)": 1.2, "r²SCAN-D4": 2.3, "CCSD(T)": 5.6}, {"member": "acetate, as C₂H₄O₂", "note": "[VO(OH)₃] + C₂H₄O₂ ⇌ [VO(C₂H₃O₂)(OH)₂(H₂O)]. Its record lists a doubt.", "ωB97M-V": -2.1, "PBE0-D3(BJ)": -5.2, "r²SCAN-D4": -3.2}, {"member": "catecholate, as C₆H₆O₂", "note": "[VO(OH)₃] + C₆H₆O₂ ⇌ [VO(C₆H₅O₂)(OH)₂] + H₂O. Its record lists a doubt.", "ωB97M-V": -0.2, "PBE0-D3(BJ)": 0.7}, {"member": "citrate, as C₆H₈O₇", "note": "[VO(OH)₃] + C₆H₈O₇ ⇌ [VO(C₆H₆O₇)(OH)(H₂O)] + H₂O.", "ωB97M-V": 4.4, "PBE0-D3(BJ)": 2.4, "r²SCAN-D4": 4.0}, {"member": "fluoride, as HF", "note": "[VO(OH)₃] + HF ⇌ [VOF(OH)₂] + H₂O. Its record lists a doubt.", "ωB97M-V": 2.2, "PBE0-D3(BJ)": 1.9, "r²SCAN-D4": 1.2, "CCSD(T)": 2.6}, {"member": "glycinate, as C₂H₅NO₂", "note": "[VO(OH)₃] + C₂H₅NO₂ ⇌ [VO₂(C₂H₄NO₂)(H₂O)] + H₂O. Its record lists a doubt.", "ωB97M-V": 1.9, "PBE0-D3(BJ)": -0.7, "r²SCAN-D4": -1.5}, {"member": "malonate, as C₃H₄O₄", "note": "[VO(OH)₃] + C₃H₄O₄ ⇌ [VO(C₃H₂O₄)(OH)(H₂O)₂]. Its record lists a doubt.", "ωB97M-V": 2.1}, {"member": "oxalate, as C₂H₂O₄", "note": "[VO(OH)₃] + C₂H₂O₄ ⇌ [VO(C₂O₄)(OH)(H₂O)₂]. Its record lists a doubt.", "PBE0-D3(BJ)": 2.6, "r²SCAN-D4": 4.1}, {"member": "peroxide, as H₂O₂", "note": "[VO(OH)₃] + H₂O₂ ⇌ [VO(O₂)(OH)(H₂O)₂]. Its record lists a doubt.", "ωB97M-V": 4.5, "PBE0-D3(BJ)": 2.5, "r²SCAN-D4": 5.3}, {"member": "phosphate, as H₃PO₄", "note": "[VO(OH)₃] + H₃PO₄ + H₂O ⇌ [VO₂(H₂PO₄)(H₂O)₃]. Its record lists a doubt.", "ωB97M-V": 0.7, "PBE0-D3(BJ)": -4.4, "r²SCAN-D4": -2.6}, {"member": "silicate, as H₄SiO₄", "note": "[VO(OH)₃] + H₄SiO₄ ⇌ [VO(H₃SiO₄)(OH)₂] + H₂O. Its record lists a doubt.", "ωB97M-V": 2.5, "PBE0-D3(BJ)": 2.7, "r²SCAN-D4": 2.0, "CCSD(T)": 3.7}]}, {"quantity": "log₁₀ K of exchange, with no outer waters", "methods_and_checks": ["Single points in def2-TZVPD and SMD water, with any CCSD(T) in a local approximation (DLPNO) and near its basis limit, on B3LYP-D4's structures and vibrations of the lowest forms that a learned potential proposed, at 25 °C. Each species' form was chosen by ωB97M-V, allowing for outer waters, and so needn't be its lowest without them, or in another method. We found too few measured constants of this sort to check it. As a rough guide, this is the check of our binding constants. Against 553 binding constants that were measured, or follow from measured constants, ωB97M-V's values with no outer waters were 9.3 powers of ten off on average (185% of their mean size), with a mean error of +9.3.", {"for": ["L-tartrate, as C₄H₆O₆", "acetate, as C₂H₄O₂", "catecholate, as C₆H₆O₂", "fluoride, as HF", "glycinate, as C₂H₅NO₂", "malonate, as C₃H₄O₄", "oxalate, as C₂H₂O₄", "peroxide, as H₂O₂", "phosphate, as H₃PO₄", "silicate, as H₄SiO₄"], "about": "The local approximation can err more for a metal's oxo ions than for other species. On seven such reactions it was within 0.04 eV of canonical CCSD(T) for four, and off by 1.0, 2.2 and 2.3 powers of ten for the rest, the last being for HMnO₄'s pKa with no outer waters, which it puts at −2.0 against the canonical −4.3 (about 50% off)."}], "members": [{"member": "L-tartrate, as C₄H₆O₆", "note": "[VO(OH)₃] + C₄H₆O₆ ⇌ [VO(C₄H₄O₆)(OH)(H₂O)₂]. Its record lists a doubt.", "ωB97M-V": -2.2, "PBE0-D3(BJ)": -2.6, "r²SCAN-D4": 0.0, "LC-ωPBE-D3(BJ)": -2.8, "CCSD(T)": 0.4}, {"member": "acetate, as C₂H₄O₂", "note": "[VO(OH)₃] + C₂H₄O₂ ⇌ [VO(C₂H₃O₂)(OH)₂(H₂O)]. Its record lists a doubt.", "ωB97M-V": -3.7, "PBE0-D3(BJ)": -5.2, "r²SCAN-D4": -2.6, "LC-ωPBE-D3(BJ)": -4.7}, {"member": "catecholate, as C₆H₆O₂", "note": "[VO(OH)₃] + C₆H₆O₂ ⇌ [VO(C₆H₅O₂)(OH)₂] + H₂O. Its record lists a doubt.", "ωB97M-V": -1.9, "r²SCAN-D4": -1.1, "LC-ωPBE-D3(BJ)": -1.7}, {"member": "citrate, as C₆H₈O₇", "note": "[VO(OH)₃] + C₆H₈O₇ ⇌ [VO(C₆H₆O₇)(OH)(H₂O)] + H₂O.", "PBE0-D3(BJ)": 0.0, "r²SCAN-D4": 2.3, "LC-ωPBE-D3(BJ)": 0.4}, {"member": "fluoride, as HF", "note": "[VO(OH)₃] + HF ⇌ [VOF(OH)₂] + H₂O. Its record lists a doubt.", "ωB97M-V": 4.6, "PBE0-D3(BJ)": 4.4, "r²SCAN-D4": 5.1, "LC-ωPBE-D3(BJ)": 5.1, "CCSD(T)": 5.0}, {"member": "glycinate, as C₂H₅NO₂", "note": "[VO(OH)₃] + C₂H₅NO₂ ⇌ [VO₂(C₂H₄NO₂)(H₂O)] + H₂O. Its record lists a doubt.", "PBE0-D3(BJ)": 0.0, "r²SCAN-D4": -0.8}, {"member": "malonate, as C₃H₄O₄", "note": "[VO(OH)₃] + C₃H₄O₄ ⇌ [VO(C₃H₂O₄)(OH)(H₂O)₂]. Its record lists a doubt.", "ωB97M-V": -4.7, "PBE0-D3(BJ)": -5.4, "r²SCAN-D4": -3.0, "LC-ωPBE-D3(BJ)": -5.2}, {"member": "oxalate, as C₂H₂O₄", "note": "[VO(OH)₃] + C₂H₂O₄ ⇌ [VO(C₂O₄)(OH)(H₂O)₂]. Its record lists a doubt.", "ωB97M-V": -0.2, "r²SCAN-D4": 1.7, "LC-ωPBE-D3(BJ)": -0.7}, {"member": "peroxide, as H₂O₂", "note": "[VO(OH)₃] + H₂O₂ + H₂O ⇌ [VO(O₂)(OH)(H₂O)₃]. Its record lists a doubt.", "ωB97M-V": -4.7, "PBE0-D3(BJ)": -6.3, "LC-ωPBE-D3(BJ)": -6.4}, {"member": "phosphate, as H₃PO₄", "note": "[VO(OH)₃] + H₃PO₄ + H₂O ⇌ [VO₂(H₂PO₄)(H₂O)₃]. Its record lists a doubt.", "ωB97M-V": -3.5, "PBE0-D3(BJ)": -5.4, "r²SCAN-D4": -3.9, "LC-ωPBE-D3(BJ)": -4.0}, {"member": "silicate, as H₄SiO₄", "note": "[VO(OH)₃] + H₄SiO₄ ⇌ [VO(H₃SiO₄)(OH)₂] + H₂O. Its record lists a doubt.", "r²SCAN-D4": -0.2, "LC-ωPBE-D3(BJ)": 0.2, "CCSD(T)": 1.1}]}, {"quantity": "the product's shortest bond from the centre to that ligand, in Å", "methods_and_checks": ["B3LYP-D4 in C-PCM water, with no outer waters. Each species' form was chosen by ωB97M-V, allowing for outer waters, and so needn't be its lowest without them, or in another method."], "members": [{"member": "L-tartrate, as C₄H₆O₆", "note": "In [VO(C₄H₄O₆)(OH)(H₂O)₂].", "B3LYP-D4": 1.806}, {"member": "acetate, as C₂H₄O₂", "note": "In [VO(C₂H₃O₂)(OH)₂(H₂O)].", "B3LYP-D4": 2.108}, {"member": "catecholate, as C₆H₆O₂", "note": "In [VO(C₆H₅O₂)(OH)₂].", "B3LYP-D4": 1.778}, {"member": "citrate, as C₆H₈O₇", "note": "In [VO(C₆H₆O₇)(OH)(H₂O)].", "B3LYP-D4": 1.809}, {"member": "fluoride, as HF", "note": "In [VOF(OH)₂].", "B3LYP-D4": 1.768}, {"member": "glycinate, as C₂H₅NO₂", "note": "In [VO₂(C₂H₄NO₂)(H₂O)].", "B3LYP-D4": 1.969}, {"member": "malonate, as C₃H₄O₄", "note": "In [VO(C₃H₂O₄)(OH)(H₂O)₂].", "B3LYP-D4": 1.867}, {"member": "oxalate, as C₂H₂O₄", "note": "In [VO(C₂O₄)(OH)(H₂O)₂].", "B3LYP-D4": 1.924}, {"member": "peroxide, as H₂O₂", "note": "In [VO(O₂)(OH)(H₂O)₃].", "B3LYP-D4": 1.876}, {"member": "phosphate, as H₃PO₄", "note": "In [VO₂(H₂PO₄)(H₂O)₃].", "B3LYP-D4": 1.936}, {"member": "silicate, as H₄SiO₄", "note": "In [VO(H₃SiO₄)(OH)₂].", "B3LYP-D4": 1.775}]}]}